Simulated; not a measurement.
{"formula": "SrEuMgWO6", "space_group": "F-43m", "property": "electric field gradients and quadrupole couplings", "method": {"name": "r²SCAN", "program": "dft", "known_error": "In our tests on 74 crystals, none a known magnet or with a U, 83 quadrupole couplings lay typically 10% from the measured ones, but small ones can be far off, and in four salts with nearly degenerate d orbitals Fe's Mössbauer splittings were mostly 1.6 to 3 times too large."}, "notes": ["The gradients are for atoms at rest. Vzz is the tensor's principal value of largest size. A coupling is the size of eQVzz/h, for the isotope's tabulated quadrupole moment Q (Stone, IAEA, INDC(NDS)-0833, 2021).", "Spin–orbit coupling is left out, which can move the gradients at and beside Eu and W. In our tests it moved some heavy elements' by next to nothing, and Bi's in Bi₂Se₃ by over half.", "The gradients are those of the magnetic state, whose order, uneven filling of the orbitals or slight distortion can give a site a gradient or an asymmetry that the structure's symmetry forbids. Where it makes a site's atoms differ, the largest is given. An NQR line leaves out the hyperfine field of that order, which would split it.", "The remaining notes are on the crystal's structure and ground state.", "r²SCAN can make the volume of a compound of divalent Eu 5% too small.", "r²SCAN puts europium's filled 4f states too high, so the real gap may be much wider than r²SCAN's.", "The ground state's two gaps alone don't show whether spin–orbit coupling has inverted the bands.", "With spin–orbit coupling a gap in r²SCAN is usually too narrow, unless the bands are inverted, so it needn't be nearer the real one than the gap without.", "r²SCAN can choose the wrong magnetic order, or give one to a crystal that really has none."], "values": {"sites": {"Sr": {"Vzz_1e21_V_per_m2": 0.0}, "Eu": {"Vzz_1e21_V_per_m2": 0.0}, "Mg": {"Vzz_1e21_V_per_m2": 0.0}, "W": {"Vzz_1e21_V_per_m2": 0.0}, "O": {"Vzz_1e21_V_per_m2": -0.45, "asymmetry": 0.8, "Vzz_axis": "along ⟨110⟩", "isotope": "17O", "quadrupole_coupling_size_MHz": 0.28, "highest_NQR_line_MHz": 0.077}}}, "structure": {"cell": {"a": 7.896}, "sites": [["Sr", "4a", 0, 0, 0], ["Eu", "4b", 0.5, 0.5, 0.5], ["Mg", "4c", 0.25, 0.25, 0.25], ["W", "4d", 0.75, 0.75, 0.75], ["O", "24g", 0.5072, 0.25, 0.25]], "relaxed_in": "r²SCAN", "starting_structure": "a calculated one from the Materials Project"}, "ground_state": {"method": "r²SCAN", "program": "dft", "energy_above_hull_meV_per_atom": 16, "magnetic_order": "ferromagnetic"}, "notes_on_the_results": {"notes": ["By Löwdin's projections, O's p orbital along the axis of Vzz holds 1.68 electrons, and the two across it 1.68 each on average. These counts move charge from anions to cations, so they compare only between sites with like neighbours, and to about 0.03 electron. In our tests an imbalance of under 0.2 electron followed the gradient poorly."]}, "run_times": {"this_property": ["r²SCAN single point with electric field gradients (10 atoms, 8×8×8 k-mesh, spin-polarised): 77 s on 4 vCPUs (Intel Xeon).", "r²SCAN single point (10 atoms, 8×8×8 k-mesh, spin-polarised): 91 s on 4 vCPUs (Intel Xeon).", "Together these used 11 vCPU-minutes."]}}